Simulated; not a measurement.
{"formula": "AgCuAl2Te4", "space_group": "I-42m", "property": "phonon spectrum", "method": {"name": "harmonic phonons by finite displacements in r²SCAN+rVV10", "program": "The DFT code for the forces and phonopy 4.13 for the interpolation, with our own scripts for the force constants and sums", "known_error": "In our tests of r²SCAN on insulators without moments, the highest optical frequency at Γ, without any longitudinal shift, was typically 1.3% from the measured one (91 crystals) and the entropy at 298 K 1.2% (62), with nine in ten within about 6 and 4%, but one soft polar mode was 30% too low."}, "notes": ["The force constants are from frozen waves at 4 distinct wavevectors, on a superlattice that is at least 12 Å across.", "The LO–TO splitting is from Born charges and ε∞ found by perturbation theory with r²SCAN.", "The optical frequencies at Γ are without the shift of the longitudinal modes.", "The sums over the modes are given whether or not the crystal survives to each temperature, and leave out anharmonicity and thermal expansion.", "An instability between the calculated wavevectors could be missed, as could a weak one to a uniform strain.", "The Debye temperature is that of a Debye spectrum with the same mean frequency, and can lie far from the usual one, which rests on the sound waves.", "The dispersion's lines are in the reciprocal axes of the conventional cell, and run from Γ up to the wave that doubles the primitive cell. A point with * is interpolated, which is least sure for the lowest branches, and can make a real mode imaginary. At ζ = 0 the longitudinal modes have their shift for that direction.", "Wavevectors q are in the reciprocal axes of the conventional cell.", "The values leave out spin–orbit coupling.", "The remaining notes are on the crystal's structure and ground state.", "r²SCAN+rVV10 puts Cu's and Ag's filled d levels too high, so such a compound's gap is typically 0.6 to 1.1 eV too narrow, and can close.", "With spin–orbit coupling a gap in r²SCAN+rVV10 is usually too narrow, so it needn't be nearer the real one than the gap without."], "values": {"has_imaginary_modes": false, "highest_frequency_cm-1": 356, "optical_frequencies_at_gamma_cm-1": [47, 47, 52, 76, 76, 86, 133, 133, 136, 139, 139, 146, 164, 164, 180, 274, 276, 276, 301, 301, 343], "highest_longitudinal_frequency_at_gamma_cm-1": 356, "frequencies_at_zone_boundary_cm-1": {"q = (1/2, 1/2, 0)": [29, 35, 42, 44, 45, 55, 67, 70, 112, 119, 122, 128, 142, 150, 154, 165, 166, 178, 278, 281, 302, 314, 315, 317], "q = (0, 0, 1)": [35, 35, 38, 54, 54, 61, 61, 70, 92, 92, 139, 139, 145, 147, 147, 166, 166, 178, 272, 272, 273, 313, 313, 356], "q = (1/2, 0, 1/2)": [37, 44, 47, 52, 66, 68, 79, 81, 103, 103, 122, 128, 140, 143, 149, 168, 169, 176, 280, 281, 296, 300, 310, 313]}, "dispersion_cm-1": {"(ζ, 0, 0)": {"ζ = 0": [0, 0, 0, 47, 47, 52, 76, 76, 86, 133, 133, 136, 139, 139, 146, 164, 165, 180, 274, 276, 301, 301, 305, 343], "ζ = 1/4*": [26, 29, 45, 51, 56, 61, 69, 76, 86, 127, 127, 133, 141, 143, 143, 166, 167, 178, 276, 277, 301, 302, 305, 329], "ζ = 1/2*": [35, 44, 47, 53, 65, 67, 81, 81, 97, 113, 115, 134, 134, 145, 149, 168, 169, 176, 278, 283, 296, 304, 307, 311], "ζ = 3/4*": [36, 39, 43, 59, 62, 62, 67, 76, 98, 99, 127, 138, 139, 146, 150, 167, 167, 177, 273, 279, 283, 308, 309, 338], "ζ = 1": [35, 35, 38, 54, 54, 61, 61, 70, 92, 92, 139, 139, 145, 147, 147, 166, 166, 178, 272, 272, 273, 313, 313, 356]}, "(ζ, ζ, 0)": {"ζ = 0": [0, 0, 0, 47, 47, 52, 76, 76, 86, 133, 133, 136, 139, 139, 146, 164, 165, 180, 274, 276, 301, 301, 305, 343], "ζ = 1/8*": [15, 21, 35, 48, 51, 58, 72, 75, 87, 129, 130, 133, 142, 142, 143, 165, 167, 179, 275, 277, 300, 302, 305, 336], "ζ = 1/4*": [27, 40, 46, 49, 56, 63, 67, 80, 85, 123, 126, 130, 142, 146, 146, 165, 169, 178, 277, 281, 299, 302, 309, 324], "ζ = 3/8*": [33, 37, 45, 46, 57, 60, 61, 71, 103, 122, 123, 128, 142, 148, 151, 165, 168, 177, 277, 283, 302, 308, 314, 317], "ζ = 1/2": [29, 35, 42, 44, 45, 55, 67, 70, 112, 119, 122, 128, 142, 150, 154, 165, 166, 178, 278, 281, 302, 314, 315, 317]}, "(0, 0, ζ)": {"ζ = 0": [0, 0, 0, 47, 47, 52, 76, 76, 86, 133, 136, 136, 139, 139, 146, 164, 164, 180, 274, 276, 276, 301, 301, 356], "ζ = 1/4*": [14, 14, 25, 48, 48, 51, 74, 74, 84, 131, 134, 138, 139, 139, 147, 165, 165, 180, 274, 275, 275, 303, 303, 356], "ζ = 1/2*": [25, 25, 43, 50, 50, 52, 69, 69, 78, 121, 138, 139, 139, 141, 149, 165, 165, 179, 274, 274, 274, 307, 307, 356], "ζ = 3/4*": [33, 33, 40, 53, 53, 64, 64, 72, 72, 108, 139, 139, 143, 144, 149, 165, 165, 179, 273, 273, 273, 311, 311, 356], "ζ = 1": [35, 35, 38, 54, 54, 61, 61, 70, 92, 92, 139, 139, 145, 147, 147, 166, 166, 178, 272, 272, 273, 313, 313, 356]}}, "density_of_states": {"bin_width_cm-1": 20, "percent_of_modes": [0, 7, 13, 12, 3, 5, 10, 12, 12, 0, 0, 0, 0, 6, 5, 11, 2, 1]}, "mean_frequency_cm-1": 151, "mean_frequency_by_element_cm-1": {"Ag": 87, "Cu": 127, "Al": 272, "Te": 113}, "debye_temperature_of_the_mean_frequency_K": 291, "widest_gap_cm-1": 92, "branch_groups": [{"branches": 15, "range_cm-1": [0, 155], "kinetic_energy_percent": {"Te": 66, "Ag": 20}}, {"branches": 2, "range_cm-1": [164, 169], "kinetic_energy_percent": {"Cu": 53, "Te": 44}}, {"branches": 1, "range_cm-1": [176, 180], "kinetic_energy_percent": {"Cu": 51, "Te": 47}}, {"branches": 6, "range_cm-1": [272, 356], "kinetic_energy_percent": {"Al": 88, "Te": 12}}], "zero_point_energy_meV_per_atom": 28.2, "vibrational_free_energy_meV_per_atom": {"50 K": 27, "100 K": 21, "200 K": -4, "298 K": -39, "600 K": -191, "1000 K": -452}, "vibrational_entropy_J_per_K_mol_atoms": {"50 K": 7.0, "100 K": 16.3, "200 K": 30.0, "298 K": 39.2, "600 K": 56.0, "1000 K": 68.7}, "isochoric_heat_capacity_J_per_K_mol_atoms": {"50 K": 10.1, "100 K": 16.9, "200 K": 22.0, "298 K": 23.5, "600 K": 24.6, "1000 K": 24.8}, "isochoric_specific_heat_at_298_K_J_per_g_K": 0.256, "mean_on_site_force_constant_N_per_m": {"Ag": 63, "Cu": 70, "Al": 127, "Te": 127}, "rms_displacement_along_one_axis_at_298_K_Å": {"Ag": 0.155, "Cu": 0.136, "Al": 0.113, "Te": 0.112}, "rms_displacement_along_one_axis_at_0_K_Å": {"Ag": 0.051, "Cu": 0.053, "Al": 0.055, "Te": 0.04}, "rms_displacement_by_axis_at_298_K_Å": {"Ag": {"c": 0.163, "perpendicular to c": 0.151}, "Cu": {"c": 0.13, "perpendicular to c": 0.139}, "Al": {"c": 0.114, "perpendicular to c": 0.112}, "Te": {"c": 0.108, "perpendicular to c": 0.113}}}, "structure": {"cell": {"a": 6.072, "c": 12.382}, "sites": [["Ag", "2a", 0, 0, 0], ["Cu", "2b", 0, 0, 0.5], ["Al", "4d", 0, 0.5, 0.25], ["Te", "8i", 0.2368, 0.2368, 0.3747]], "relaxed_in": "r²SCAN+rVV10", "starting_structure": "a calculated one from the Alexandria database"}, "ground_state": {"method": "r²SCAN+rVV10", "program": "dft", "energy_above_hull_meV_per_atom": 22, "magnetic_order": "none"}, "notes_on_the_results": {"notes": ["The zone's boundary is listed only where a wave doubles the cell. The softest mode there has 49% of its kinetic energy on Te, 38% on Ag and 12% on Cu, and moves the atoms mostly perpendicular to c. Ag moves furthest."]}, "run_times": {"this_property": ["r²SCAN+rVV10 single point (8 atoms, 128 k-points): 17 s on 4 vCPUs (AMD EPYC).", "r²SCAN+rVV10 single point, 34 runs: from 11 s (8 atoms, 128 k-points) to 36 s (16 atoms, 64 k-points) on 16 vCPUs (AMD EPYC), summing to 11 min.", "r²SCAN DFPT permittivity and Born charges with their ground state (8 atoms, 5×5×5 k-mesh, 9×9×9 k-mesh for the density and further k-points of its own for the field's response): 2.3 min on 16 vCPUs (AMD EPYC).", "phonopy, phonon spectrum and thermal properties from given force constants (8 atoms): 3 s on 4 vCPUs (AMD EPYC).", "phonopy, phonon density of states from given force constants (8 atoms): 2 s on 4 vCPUs (AMD EPYC).", "phonopy, phonon dispersion from given force constants (8 atoms): 2 s on 4 vCPUs (AMD EPYC).", "Together these used 3.6 vCPU-hours."]}}